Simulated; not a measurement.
{"formula": "Cu3SbS3", "space_group": "P2_12_12_1", "property": "spin–orbit splittings at the band edges", "method": {"name": "r²SCAN with spin–orbit coupling", "program": "dft", "known_error": "In our tests on 11 semiconductors with no atom heavier than tellurium, r²SCAN's split-off energies were typically 5% under the measured ones (in Carrier and Wei, arXiv:cond-mat/0403409), while its gaps are usually too narrow, and its spin splittings have had only one test against measurement (Sakano et al., arXiv:1205.3005)."}, "notes": ["The bands, and so the gap, were made self-consistent with spin–orbit coupling, with no atom moved.", "Coordinates of k are in the reciprocal axes of the conventional cell.", "The remaining notes are on the crystal's structure and ground state.", "r²SCAN puts Cu's and Ag's filled d levels too high, so such a compound's gap is typically 0.6 to 1.1 eV too narrow, and can close."], "structure": {"cell": {"a": 6.503, "b": 8.031, "c": 10.268}, "sites": [["Cu", "4a", 0.0141, 0.0757, 0.0368], ["Cu", "4a", 0.0578, 0.6692, 0.0935], ["Cu", "4a", 0.1315, 0.8685, 0.4141], ["Sb", "4a", 0.1142, 0.7267, 0.7636], ["S", "4a", 0.1, 0.3164, 0.9263], ["S", "4a", 0.0988, 0.3379, 0.5553], ["S", "4a", 0.123, 0.0498, 0.2472]], "relaxed_in": "r²SCAN", "starting_structure": "a calculated one from the Materials Project"}, "values": {"r²SCAN_gap_without_the_coupling_eV": 1.22, "r²SCAN_gap_with_the_coupling_eV": 1.17, "valence_top_at": "near k = (0, 0.08, 0)", "conduction_bottom_at": "near k = (0.4, 0, 0.38)", "valence_spin_splitting_meV": 24, "valence_spin_splitting_coefficient_α_eV_Å": 0.19, "conduction_spin_splitting_meV": 19}, "measured": ["Measured on Cu3SbS3 (phase not stated): band gap 1.83 eV (approximate value)."], "ground_state": {"method": "r²SCAN", "program": "dft", "energy_above_hull_meV_per_atom": 39, "magnetic_order": "none"}, "notes_on_the_results": {"notes": ["Without the coupling, neither edge is a threefold level that lies clear of the other bands, so no split-off energy is given.", "Spins at the valence edge: the band's two branches lie 24 meV apart. The edge lies 0.065 Å⁻¹ from Γ, where time reversal makes them meet, and 7.2 meV higher than the band there. Near Γ they part by 2αk, with a linear coefficient α of 0.19 eV Å along [0 1 0] and 0.07 across it. The spins point towards the point or away from it, in a radial pattern, one way where k lies along [1 0 0] and the other way where it lies across that. Their component along any one axis makes up at most 89% of their squared length, with each direction of k weighted by its splitting squared. But the spin–orbit field that splits the branches keeps less to one axis than the spins do, since they follow it more fully along some axes than along others. The field's share, which is the largest α² over the sum of α² along α's three principal axes, is 85%, and counts as the overall share. Rashba's pattern makes up 0% of the spins' squared length, with the same weights.", "Spins at the conduction edge: the band's two branches lie 19 meV apart. The edge lies 0.126 Å⁻¹ from the zone-boundary point k = (0.5, 0, 0.5), where time reversal makes them meet, and 18 meV lower than the band there. At that point the level is fourfold, or nearly, so no one linear coefficient describes it. In the directions that were tried, a step of 0.004 Å⁻¹ parts the two levels nearest the gap as an α of up to 0.08 eV Å would, which doesn't count."]}, "run_times": {"this_property": ["r²SCAN+SOC single point with band energies (28 atoms, 24 k-points, with a search for the band edges over many further k-points): 5.9 min on 16 vCPUs (AMD EPYC)."]}}